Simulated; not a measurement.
{"formula": "PrAg2Ge2", "space_group": "I4/mmm", "property": "Bader charges", "method": {"name": "r²SCAN, with Bader's analysis of the density", "program": "our DFT code", "known_error": "In our tests on ten compounds of lanthanides with 4f in the core, our DFT code's charge on the lanthanide was 0.03 to 0.08 e higher than VASP's, and no other element's differed by more."}, "notes": ["A Bader charge is not an oxidation state: in a salt it's usually smaller, and in an alloy it also counts how the atoms share the space.", "Our own script averages the atoms' charges, and gives any maximum of the density on a bond between two like atoms of a non-metal or metalloid to those atoms.", "Electrons between the atoms, as in an electride, count as an atom's unless the density has a maximum there.", "The remaining notes are on the crystal's structure and ground state.", "Pr is calculated as trivalent, with its 4f electrons held in the core, so their moment and levels are left out. Its PAW file is pslibrary's, regenerated with an added f projector that was set by agreement with VASP."], "values": {"mean_charges_e": {"Pr": 1.57, "Ag": -0.25, "Ge": -0.53}, "mean_basin_volumes_Å3": {"Pr": 21.7, "Ag": 19.7, "Ge": 20.7}}, "structure": {"cell": {"a": 4.312, "c": 11.03}, "sites": [["Pr", "2a", 0, 0, 0], ["Ag", "4d", 0, 0.5, 0.25], ["Ge", "4e", 0, 0, 0.3893]], "relaxed_in": "r²SCAN", "starting_structure": "a calculated one from the Materials Project"}, "ground_state": {"method": "r²SCAN", "program": "our DFT code", "energy_above_hull_meV_per_atom": 0, "magnetic_order_without_4f_moments": "none"}, "run_times": {"this_property": ["Our DFT code, r²SCAN single point with Bader charges (5 atoms, 864 k-points): 11 s on 4 vCPUs (AMD EPYC)."]}}